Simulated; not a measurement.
{"formula": "Fe6O7F5", "space_group": "Pm", "property": "Bader charges", "method": {"name": "r²SCAN+U (U = 2.5 eV on Fe), with Bader's analysis of the density", "program": "our DFT code", "known_error": "In our tests on over 100 crystals, our DFT code's and VASP's mean charges of an element differed by 0.01 e in the median, and by about 0.3 e at most, in perchlorates, where our DFT code's match a calculation with all the electrons."}, "notes": ["Sites are numbered by element in the order of the structure's list, and are given only where an element's atoms differ by 0.05 e or more.", "A Bader charge is not an oxidation state: in a salt it's usually smaller, and in an alloy it also counts how the atoms share the space.", "Our own script averages the atoms' charges, and gives any maximum of the density on a bond between two like atoms of a non-metal or metalloid to those atoms.", "The remaining notes are on the crystal's structure and ground state.", "In our tests on oxides, the gap in r²SCAN with a U missed measured ones by 0.5 eV on average, and was about as often too wide as too narrow.", "r²SCAN+U can choose the wrong magnetic order, or give one to a crystal that really has none."], "caution": "The crystal's structure or ground state is in some doubt; see the notes after the results.", "structure": {"cell": {"a": 4.672, "b": 8.958, "c": 4.697, "beta": 93.95}, "sites": [["Fe", "1a", 0, 0, 0], ["Fe", "1b", 0.4524, 0.5, 0.4863], ["Fe", "2c", 0.4066, 0.1756, 0.5153], ["Fe", "2c", 0.9506, 0.3274, 0.9815], ["O", "1a", 0.264, 0, 0.3142], ["O", "2c", 0.1433, 0.1693, 0.8032], ["O", "2c", 0.2484, 0.3457, 0.2975], ["O", "2c", 0.6404, 0.344, 0.6819], ["F", "1a", 0.6493, 0, 0.711], ["F", "1b", 0.1421, 0.5, 0.7965], ["F", "1b", 0.7514, 0.5, 0.1777], ["F", "2c", 0.7545, 0.1663, 0.1916]], "relaxed_in": "r²SCAN+U (U = 2.5 eV on Fe)", "starting_structure": "a calculated one from the Materials Project"}, "values": {"mean_charges_e": {"Fe": 1.99, "O": -1.15, "F": -0.78}, "charges_of_unlike_sites_e": {"O1": -1.2, "O2": -1.19, "O3": -1.12, "O4": -1.12}, "mean_basin_volumes_Å3": {"Fe": 7.6, "O": 12.9, "F": 12.1}}, "ground_state": {"method": "r²SCAN+U", "program": "our DFT code", "energy_above_hull_meV_per_atom": 47, "magnetic_order": "ferrimagnetic", "kind_of_order_is_decided_in_this_method": false}, "notes_on_the_results": {"notes": ["The remaining notes are on the crystal's structure and ground state.", "The magnetic order is undecided, since the lowest states are too close to rank with confidence.", "The gap depends on the order: in r²SCAN+U and on the same k-points, another state, with opposed spins and no net moment, has a gap that is 0.31 eV wider."]}, "run_times": {"this_property": ["Our DFT code, r²SCAN+U single point with Bader charges (18 atoms, 224 k-points, spin-polarised): 1.7 min on 16 vCPUs (Intel Xeon)."]}}